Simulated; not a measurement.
{"formula": "Ba4MnGa2S6F4", "space_group": "Cmce", "property": "orbital make-up of the electronic states", "method": {"name": "r²SCAN, with Löwdin's projections of the states", "program": "our DFT code", "known_error": "In our tests on 61 crystals, our DFT code and VASP agreed within 0.05 eV on a centre and 1 point on a share nine times in ten, but another choice of orbitals often changes a share by 10 to 60% of itself, and typically moves a centre by 0.1 eV, or by 0.3 for an early metal's d and 0.7 for a metal's p."}, "notes": ["Our DFT code projects the states on free atoms' orbitals, made orthogonal by Löwdin's method, and our own script averages over energy, so counts and shares are approximate.", "A shell's centre is the mean energy of the middle 80% of its filled states, over all its element's atoms, and its marks are the means around their 10% and 90% points. Its count includes its share of the bonds, so a formally empty shell has one too.", "Energies are from the valence-band top, and states are counted down to −12 eV, or −17 for Ba 5p and Ga 4s. A shell may have gaps between its marks, so its centre is a mean and needn't be a level. Weight in a distant band can pull a mark far out, and the centre too.", "The shares of the highest filled and the lowest empty state are means over any states that are degenerate with them. Those within 0.3 eV can differ, since a flatter band nearby can outweigh that state.", "The rest of the states lies in shells that aren't named, such as most elements' outer s, or in no orbital, as between the atoms. Most metals' empty p shells aren't projected on, so their neighbours' counts and shares take in part of that weight.", "The empty d shell of Ba is projected on for the shares, and not for the counts.", "The d shell of Ba is wide enough to take in part of the neighbours' states, so its weight in the filled states can be too high.", "These states are calculated without spin–orbit coupling, which would split Ba 5p.", "The remaining notes are on the crystal's structure and ground state.", "r²SCAN can choose the wrong magnetic order, or give one to a crystal that really has none."], "caution": "Some of these results are doubtful; see the notes after them.", "values": {"filled_shells": {"Ba 5p": {"electrons_per_atom": 6.0, "centre_eV": -11.93, "lower_mark_eV": -12.5, "upper_mark_eV": -10.9}, "Mn 3d": {"electrons_per_atom": 5.3, "centre_eV": -2.5, "lower_mark_eV": -3.6, "upper_mark_eV": -0.6}, "Ga 4s": {"electrons_per_atom": 0.9, "centre_eV": -8.0, "lower_mark_eV": -13.6, "upper_mark_eV": -4.8}, "Ga 4p": {"electrons_per_atom": 1.3, "centre_eV": -4.31, "lower_mark_eV": -11.4, "upper_mark_eV": -2.1}, "S 3p": {"electrons_per_atom": 4.9, "centre_eV": -2.16, "lower_mark_eV": -4.7, "upper_mark_eV": -0.8}, "F 2p": {"electrons_per_atom": 5.8, "centre_eV": -4.43, "lower_mark_eV": -4.7, "upper_mark_eV": -4.0}}, "shares_within_0.3_eV_of_the_valence_band_top_percent": {"S 3p": 62, "Mn 3d": 29, "Ba 5d": 5, "F 2p": 1, "the rest": 4}, "shares_within_0.3_eV_of_the_conduction_band_bottom_percent": {"Mn 3d": 67, "S 3p": 8, "Ga 4s": 6, "Ga 4p": 5, "Ba 5d": 5, "the rest": 9}, "shares_of_the_highest_filled_state_percent": {"S 3p": 63, "Mn 3d": 28, "Ba 5d": 4, "F 2p": 1, "the rest": 3}, "shares_of_the_lowest_empty_state_percent": {"Mn 3d": 59, "S 3p": 11, "Ga 4s": 9, "Ga 4p": 6, "Ba 5d": 5, "the rest": 9}}, "structure": {"cell": {"a": 18.794, "b": 6.157, "c": 12.826}, "sites": [["Ba", "16g", 0.1724, 0.2341, 0.3744], ["Mn", "4a", 0, 0, 0], ["Ga", "8f", 0, 0.1438, 0.6737], ["S", "8f", 0, 0.2305, 0.3431], ["S", "16g", 0.1, 0.2235, 0.1029], ["F", "8d", 0.2475, 0, 0], ["F", "8e", 0.25, 0.4827, 0.25]], "relaxed_in": "r²SCAN", "starting_structure": "a measured one from the Crystallography Open Database"}, "ground_state": {"method": "r²SCAN", "program": "our DFT code", "energy_above_hull_meV_per_atom": 0, "magnetic_order": "antiferromagnetic"}, "notes_on_the_results": {"notes": ["What a shell has below the lowest energy that is counted, as in the 2s bands of N, O and F, is left out, so its count can be short. That limit may run through a band here, so the marks and centres of Ga 4p may depend on it.", "The highest energy at which Ba 5p holds most of the states is −11.54 eV, with no empty range between that and the next filled states.", "The remaining notes are on the crystal's structure and ground state.", "Without a U, the gap in r²SCAN of a compound with moments on an open d shell can be several times too narrow."]}, "run_times": {"this_property": ["Our DFT code, r²SCAN single point with density of states, 2 runs (68 atoms, 3×3×3 k-mesh, 150-point k-mesh for the density of states, spin-polarised): 15 to 16 min each on 16 vCPUs (AMD EPYC).", "Of these, the runs added for the analysis of the shells (methods run: r²SCAN) used 4.3 vCPU-hours.", "Of these, the runs added for the analysis of the band edges (methods run: r²SCAN) used 4.0 vCPU-hours.", "A calculation may also rest on runs that weren't added for it."]}}